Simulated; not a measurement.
{"series": "Responses to fields and strains: ZnO with n Mg on cation sites, in a cell of 48 formula units, as a film at +3% strain", "what_changes": "the number n", "about": "These values are gathered from the members' own records, and the series may have further members that aren't given here. A pair of members is compared in the methods that have both. The methods disagree on it if two put it in opposite orders, each by more than any stated margin, and it's otherwise too close to tell if one is within that margin. Signs are counted likewise. A percentage is null where the mean size is within the margin. Agreement between methods doesn't show that they're right.", "quantities": [{"quantity": "the wurtzite phase's static permittivity along c", "methods_and_checks": ["DFT, for one domain at 0 K, from structures that the learned potential PET-MAD proposed. Each functional has its own relaxations. Against measurements, the static permittivity of stress-free cells in r²SCAN+rVV10 had errors of +12 to +18% (2 values) in ZnO and its alloys."], "members": [{"member": "n = 0 (Zn48O48)", "r²SCAN+rVV10": 10.43, "r²SCAN": 10.49, "PBEsol": 11.67, "LDA": 10.9}, {"member": "n = 8 (Zn40Mg8O48)", "r²SCAN+rVV10": 9.93, "r²SCAN": 9.95, "PBEsol": 10.87, "LDA": 10.23}, {"member": "n = 16 (Zn32Mg16O48)", "r²SCAN+rVV10": 9.59, "r²SCAN": 9.55, "PBEsol": 10.34, "LDA": 9.81}, {"member": "n = 24 (Zn24Mg24O48)", "r²SCAN+rVV10": 9.61, "r²SCAN": 9.38, "PBEsol": 10.17, "LDA": 9.81}, {"member": "n = 32 (Mg32Zn16O48)", "note": "No value in r²SCAN+rVV10. It flattened into the non-polar layered structure."}], "agreement": {"margin": 0.05, "all methods": {"on_each_member's_sign": {"agree": 4, "disagree": 0}, "on_each_pair's_order": {"agree": 5, "disagree": 0, "too_close_to_tell": 1}}, "r²SCAN against r²SCAN+rVV10": {"on_each_member's_sign": {"agree": 4, "disagree": 0}, "on_each_pair's_order": {"agree": 5, "disagree": 0, "too_close_to_tell": 1}, "mean_difference": -0.0475, "mean_absolute_difference_as_percent_of_the_mean_size": 0.9, "mean_absolute_difference_in_changes_between_members_as_percent_of_their_mean_size": 32.7}, "PBEsol against r²SCAN+rVV10": {"on_each_member's_sign": {"agree": 4, "disagree": 0}, "on_each_pair's_order": {"agree": 5, "disagree": 0, "too_close_to_tell": 1}, "mean_difference": 0.873, "mean_absolute_difference_as_percent_of_the_mean_size": 8.8, "mean_absolute_difference_in_changes_between_members_as_percent_of_their_mean_size": 78.5}, "LDA against r²SCAN+rVV10": {"on_each_member's_sign": {"agree": 4, "disagree": 0}, "on_each_pair's_order": {"agree": 5, "disagree": 0, "too_close_to_tell": 1}, "mean_difference": 0.298, "mean_absolute_difference_as_percent_of_the_mean_size": 3.0, "mean_absolute_difference_in_changes_between_members_as_percent_of_their_mean_size": 31.3}}}, {"quantity": "the wurtzite phase's e33, in C/m²", "methods_and_checks": ["DFT, for one domain at 0 K, from structures that the learned potential PET-MAD proposed. Each functional has its own relaxations. Against measurements, the constants e of stress-free cells in r²SCAN+rVV10 had errors of +9 to +43% (3 values) in ZnO and its alloys."], "members": [{"member": "n = 0 (Zn48O48)", "r²SCAN+rVV10": 1.83, "r²SCAN": 1.77, "PBEsol": 1.71, "LDA": 1.79}, {"member": "n = 8 (Zn40Mg8O48)", "r²SCAN+rVV10": 2.01, "r²SCAN": 1.91, "PBEsol": 1.88, "LDA": 1.97}, {"member": "n = 16 (Zn32Mg16O48)", "r²SCAN+rVV10": 2.23, "r²SCAN": 2.1, "PBEsol": 2.1, "LDA": 2.21}, {"member": "n = 24 (Zn24Mg24O48)", "r²SCAN+rVV10": 2.62, "r²SCAN": 2.39, "PBEsol": 2.43, "LDA": 2.63}, {"member": "n = 32 (Mg32Zn16O48)", "note": "No value in r²SCAN+rVV10. It flattened into the non-polar layered structure."}], "agreement": {"margin": 0.015, "all methods": {"on_each_member's_sign": {"agree": 4, "disagree": 0}, "on_each_pair's_order": {"agree": 6, "disagree": 0}}, "r²SCAN against r²SCAN+rVV10": {"on_each_member's_sign": {"agree": 4, "disagree": 0}, "on_each_pair's_order": {"agree": 6, "disagree": 0}, "mean_difference": -0.13, "mean_absolute_difference_as_percent_of_the_mean_size": 6.0, "mean_absolute_difference_in_changes_between_members_as_percent_of_their_mean_size": 20.8}, "PBEsol against r²SCAN+rVV10": {"on_each_member's_sign": {"agree": 4, "disagree": 0}, "on_each_pair's_order": {"agree": 6, "disagree": 0}, "mean_difference": -0.142, "mean_absolute_difference_as_percent_of_the_mean_size": 6.6, "mean_absolute_difference_in_changes_between_members_as_percent_of_their_mean_size": 8.1}, "LDA against r²SCAN+rVV10": {"on_each_member's_sign": {"agree": 4, "disagree": 0}, "on_each_pair's_order": {"agree": 6, "disagree": 0}, "mean_difference": -0.0225, "mean_absolute_difference_as_percent_of_the_mean_size": 1.3, "mean_absolute_difference_in_changes_between_members_as_percent_of_their_mean_size": 6.6}}}, {"quantity": "the wurtzite phase's d33 with its plane clamped, in pm/V", "methods_and_checks": ["DFT, for one domain at 0 K, from structures that the learned potential PET-MAD proposed. Each functional has its own relaxations. Against measurements, the constants d of stress-free cells in r²SCAN+rVV10 had errors of +71 to +122% (2 values) in ZnO and its alloys."], "members": [{"member": "n = 0 (Zn48O48)", "r²SCAN+rVV10": 11.49, "r²SCAN": 11.07, "PBEsol": 10.74, "LDA": 10.22}, {"member": "n = 8 (Zn40Mg8O48)", "r²SCAN+rVV10": 14.45, "r²SCAN": 13.43, "PBEsol": 13.49, "LDA": 12.98}, {"member": "n = 16 (Zn32Mg16O48)", "r²SCAN+rVV10": 19.41, "r²SCAN": 17.38, "PBEsol": 17.85, "LDA": 17.73}, {"member": "n = 24 (Zn24Mg24O48)", "r²SCAN+rVV10": 32.93, "r²SCAN": 25.69, "PBEsol": 27.77, "LDA": 30.91}, {"member": "n = 32 (Mg32Zn16O48)", "note": "No value in r²SCAN+rVV10. It flattened into the non-polar layered structure."}], "agreement": {"margin": 0.05, "all methods": {"on_each_member's_sign": {"agree": 4, "disagree": 0}, "on_each_pair's_order": {"agree": 6, "disagree": 0}}, "r²SCAN against r²SCAN+rVV10": {"on_each_member's_sign": {"agree": 4, "disagree": 0}, "on_each_pair's_order": {"agree": 6, "disagree": 0}, "mean_difference": -2.68, "mean_absolute_difference_as_percent_of_the_mean_size": 13.7, "mean_absolute_difference_in_changes_between_members_as_percent_of_their_mean_size": 31.0}, "PBEsol against r²SCAN+rVV10": {"on_each_member's_sign": {"agree": 4, "disagree": 0}, "on_each_pair's_order": {"agree": 6, "disagree": 0}, "mean_difference": -2.11, "mean_absolute_difference_as_percent_of_the_mean_size": 10.8, "mean_absolute_difference_in_changes_between_members_as_percent_of_their_mean_size": 20.0}, "LDA against r²SCAN+rVV10": {"on_each_member's_sign": {"agree": 4, "disagree": 0}, "on_each_pair's_order": {"agree": 6, "disagree": 0}, "mean_difference": -1.61, "mean_absolute_difference_as_percent_of_the_mean_size": 8.2, "mean_absolute_difference_in_changes_between_members_as_percent_of_their_mean_size": 3.6}}}, {"quantity": "the wurtzite phase's thickness coupling kt², in %", "methods_and_checks": ["DFT, for one domain at 0 K, from structures that the learned potential PET-MAD proposed. Each functional has its own relaxations. This quantity wasn't checked against measurements in ZnO."], "members": [{"member": "n = 0 (Zn48O48)", "r²SCAN+rVV10": 18.6, "r²SCAN": 17.5, "PBEsol": 15.1, "LDA": 15.9}, {"member": "n = 8 (Zn40Mg8O48)", "r²SCAN+rVV10": 24.8, "r²SCAN": 22.5, "PBEsol": 20.9, "LDA": 22.0}, {"member": "n = 16 (Zn32Mg16O48)", "r²SCAN+rVV10": 33.8, "r²SCAN": 30.2, "PBEsol": 29.0, "LDA": 31.1}, {"member": "n = 24 (Zn24Mg24O48)", "r²SCAN+rVV10": 50.3, "r²SCAN": 42.5, "PBEsol": 42.8, "LDA": 48.3}, {"member": "n = 32 (Mg32Zn16O48)", "note": "No value in r²SCAN+rVV10. It flattened into the non-polar layered structure."}], "agreement": {"margin": 0.15, "all methods": {"on_each_member's_sign": {"agree": 4, "disagree": 0}, "on_each_pair's_order": {"agree": 6, "disagree": 0}}, "r²SCAN against r²SCAN+rVV10": {"on_each_member's_sign": {"agree": 4, "disagree": 0}, "on_each_pair's_order": {"agree": 6, "disagree": 0}, "mean_difference": -3.7, "mean_absolute_difference_as_percent_of_the_mean_size": 11.6, "mean_absolute_difference_in_changes_between_members_as_percent_of_their_mean_size": 20.6}, "PBEsol against r²SCAN+rVV10": {"on_each_member's_sign": {"agree": 4, "disagree": 0}, "on_each_pair's_order": {"agree": 6, "disagree": 0}, "mean_difference": -4.93, "mean_absolute_difference_as_percent_of_the_mean_size": 15.5, "mean_absolute_difference_in_changes_between_members_as_percent_of_their_mean_size": 12.4}, "LDA against r²SCAN+rVV10": {"on_each_member's_sign": {"agree": 4, "disagree": 0}, "on_each_pair's_order": {"agree": 6, "disagree": 0}, "mean_difference": -2.55, "mean_absolute_difference_as_percent_of_the_mean_size": 8.0, "mean_absolute_difference_in_changes_between_members_as_percent_of_their_mean_size": 2.3}}}, {"quantity": "the wurtzite phase's C33, in GPa", "methods_and_checks": ["DFT, for one domain at 0 K, from structures that the learned potential PET-MAD proposed. Each functional has its own relaxations. Against measurements, the stiffness of stress-free cells in r²SCAN+rVV10 had errors of −19 to +14% (5 values) in ZnO and its alloys."], "members": [{"member": "n = 0 (Zn48O48)", "r²SCAN+rVV10": 160.0, "r²SCAN": 160.0, "PBEsol": 159.0, "LDA": 175.0}, {"member": "n = 8 (Zn40Mg8O48)", "r²SCAN+rVV10": 139.0, "r²SCAN": 142.0, "PBEsol": 140.0, "LDA": 152.0}, {"member": "n = 16 (Zn32Mg16O48)", "r²SCAN+rVV10": 115.0, "r²SCAN": 121.0, "PBEsol": 118.0, "LDA": 125.0}, {"member": "n = 24 (Zn24Mg24O48)", "r²SCAN+rVV10": 80.0, "r²SCAN": 93.0, "PBEsol": 87.0, "LDA": 85.0}, {"member": "n = 32 (Mg32Zn16O48)", "note": "No value in r²SCAN+rVV10. It flattened into the non-polar layered structure."}], "agreement": {"margin": 1.5, "all methods": {"on_each_member's_sign": {"agree": 4, "disagree": 0}, "on_each_pair's_order": {"agree": 6, "disagree": 0}}, "r²SCAN against r²SCAN+rVV10": {"on_each_member's_sign": {"agree": 4, "disagree": 0}, "on_each_pair's_order": {"agree": 6, "disagree": 0}, "mean_difference": 5.5, "mean_absolute_difference_as_percent_of_the_mean_size": 4.5, "mean_absolute_difference_in_changes_between_members_as_percent_of_their_mean_size": 15.9}, "PBEsol against r²SCAN+rVV10": {"on_each_member's_sign": {"agree": 4, "disagree": 0}, "on_each_pair's_order": {"agree": 6, "disagree": 0}, "mean_difference": 2.5, "mean_absolute_difference_as_percent_of_the_mean_size": 2.4, "mean_absolute_difference_in_changes_between_members_as_percent_of_their_mean_size": 9.8}, "LDA against r²SCAN+rVV10": {"on_each_member's_sign": {"agree": 4, "disagree": 0}, "on_each_pair's_order": {"agree": 6, "disagree": 0}, "mean_difference": 10.8, "mean_absolute_difference_as_percent_of_the_mean_size": 8.7, "mean_absolute_difference_in_changes_between_members_as_percent_of_their_mean_size": 12.5}}}]}